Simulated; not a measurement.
{"formula": "Na2Sr6Rh", "space_group": "Fm-3m", "property": "optical response and colour of a metal", "method": {"name": "r²SCAN", "program": "dft", "known_error": "In our tests on 21 metals, its reflectance near 633 nm missed the measured one by 4 percentage points in the median, but by 19 to 28 in copper, TiN and AuAl₂, and in an earlier test by 38 in VN."}, "notes": ["The spectrum is that of independent particles, without local fields or spin–orbit coupling. The free electrons' damping isn't calculated, but taken as 0.1 eV. The transitions between bands are smeared by 0.1 eV, and their lifetimes, which would smooth peaks and dips, are left out.", "A reflectance is a flat surface's at normal incidence, and the colour is that of its mirror reflection in daylight. They and ε are means over polarisations. The film is free-standing and has that mean ε, and the sunlight is AM1.5G. The sphere is far smaller than the wavelength, and a value for a range is a mean over photon energy. The dip is the lowest clear local minimum from 390 to 750 nm, and its place is only rough.", "These are the figures of the magnetic order that is given, and can change much with that order. The plasma energy and colour can be far off if the moments are false.", "The lowest plasmon is taken as the first energy at which ε₁ rises through zero with an ε₂ under 2, or under 5 if that zero is sharp. The strongest peak of energy loss can lie far higher.", "The remaining notes are on the crystal's structure and ground state.", "r²SCAN can give a metal moments that are too large, or that the real one lacks, and can choose the wrong order."], "caution": "The crystal's structure or ground state is in some doubt; see the notes after the results.", "values": {"unscreened_plasma_energy_of_free_electrons_eV": 2.62, "lowest_plasmon_eV": 4.94, "interband_onset_eV": null, "width_of_clear_window_above_plasmon_eV": 0.0, "reflectance_percent": {"450 nm": 44, "550 nm": 58, "633 nm": 66, "650 nm": 68}, "permittivity_at_633_nm": {"ε1": -5.8, "ε2": 4.3}, "dip_in_reflectance": {"wavelength_nm": 390, "reflectance_percent": 37}, "interband_ε2": {"0.5 eV": 75, "0.75 eV": 43, "1 eV": 21, "1.25 eV": 11, "1.5 eV": 8.3, "2 eV": 4.1, "3 eV": 3.2, "5 eV": 1.2}, "plasmonic_quality_−ε1/ε2_at_633_nm": 1.4, "colour_CIELAB": {"L*": 81, "a*": 2, "b*": 14, "C*": 14}, "sunlight_absorbed_by_an_opaque_piece_percent": 34, "daylight_through_a_10_nm_film_percent": 64, "absorption_of_a_small_sphere_in_water_um2_per_um3": {"400 to 700 nm": 63, "700 to 1350 nm": 8.3}, "mean_interband_ε2_from_800_to_2500_nm": 28}, "structure": {"cell": {"a": 11.943}, "sites": [["Na", "8c", 0.25, 0.25, 0.25], ["Sr", "24e", 0.2434, 0, 0], ["Rh", "4a", 0, 0, 0]], "relaxed_in": "r²SCAN", "starting_structure": "a calculated one from the Alexandria database"}, "ground_state": {"method": "r²SCAN", "program": "dft", "energy_above_hull_meV_per_atom": 10, "magnetic_order": "ferromagnetic", "kind_of_order_is_decided_in_this_method": false}, "notes_on_the_results": {"notes": ["With the transitions between bands, the lowest plasmon lies at 4.94 eV, where the mean ε₁ rises through zero and ε₂, with the free electrons' part, is 1.1.", "Up to 8 eV, the mean ε₂ of the transitions between bands has local peaks of 1.8 at 5.2 eV and 1.2 at 6.8 eV. It is already over 1 at 0.3 eV, the lowest energy that is looked at, so no onset is given. It is over 1 at the plasmon, so no clear window, in which it would stay under 1, opens there.", "Between 0.5 and 5 eV, a small sphere of it in water absorbs with its most prominent peak at 3.80 eV, where its cross-section for each volume is 120 μm² per μm³ and ε is −1.9 + 2.1i. The sphere's plasmon needs ε₁ near −3.5 and a small ε₂.", "The remaining notes are on the crystal's structure and ground state.", "The magnetic order is undecided, since no order with opposed spins was tried."]}, "run_times": {"this_property": ["r²SCAN single point with independent-particle optics (9 atoms, 6×6×6 k-mesh, 194 bands, k·p interpolation between the k-points, spin-polarised): 2.6 min on 4 vCPUs (Intel Xeon)."]}}